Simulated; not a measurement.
{"formula": "Sn4GeSe6", "space_group": "Cc", "property": "orbital make-up of the electronic states", "method": {"name": "r²SCAN+rVV10, with Löwdin's projections of the states", "program": "our DFT code", "known_error": "In our tests on 61 crystals, our DFT code and VASP agreed within 0.05 eV on a centre and 1 point on a share nine times in ten, but another choice of orbitals often changes a share by 10 to 60% of itself, and typically moves a centre by 0.1 eV, or by 0.3 for an early metal's d and 0.7 for a metal's p."}, "notes": ["Our DFT code projects the states on free atoms' orbitals, made orthogonal by Löwdin's method, and our own script averages over energy, so counts and shares are approximate.", "A shell's centre is the mean energy of the middle 80% of its filled states, over all its element's atoms, and its marks are the means around their 10% and 90% points. Its count includes its share of the bonds, so a formally empty shell has one too.", "Energies are from the valence-band top, and states are counted down to −17 eV. A shell may have gaps between its marks, so its centre is a mean and needn't be a level. Weight in a distant band can pull a mark far out, and the centre too.", "The shares of the highest filled and the lowest empty state are means over any states that are degenerate with them. Those within 0.3 eV can differ, since a flatter band nearby can outweigh that state.", "The rest of the states lies in shells that aren't named, such as most elements' outer s, or in no orbital, as between the atoms.", "These states are calculated without spin–orbit coupling, which would split Se 4p and Sn 5p."], "caution": "The crystal's structure or ground state is in some doubt; see the notes after the results.", "values": {"filled_shells": {"Sn 5s": {"electrons_per_atom": 1.9, "centre_eV": -5.92, "lower_mark_eV": -9.0, "upper_mark_eV": -1.0}, "Sn 5p": {"electrons_per_atom": 1.8, "centre_eV": null, "lower_mark_eV": null, "upper_mark_eV": -1.1}, "Ge 4s": {"electrons_per_atom": 1.3, "centre_eV": -10.33, "lower_mark_eV": -14.9, "upper_mark_eV": -6.7}, "Ge 4p": {"electrons_per_atom": 2.3, "centre_eV": null, "lower_mark_eV": null, "upper_mark_eV": -2.9}, "Se 4p": {"electrons_per_atom": 4.5, "centre_eV": -2.98, "lower_mark_eV": -6.4, "upper_mark_eV": -1.1}}, "shares_within_0.3_eV_of_the_valence_band_top_percent": {"Se 4p": 59, "Sn 5s": 23, "Sn 5p": 14, "Ge 4p": 1, "the rest": 3}, "shares_within_0.3_eV_of_the_conduction_band_bottom_percent": {"Se 4p": 39, "Sn 5p": 24, "Ge 4s": 20, "Ge 4p": 4, "Sn 5s": 2, "the rest": 10}, "shares_of_the_highest_filled_state_percent": {"Se 4p": 61, "Sn 5s": 25, "Sn 5p": 10, "the rest": 3}, "shares_of_the_lowest_empty_state_percent": {"Se 4p": 45, "Ge 4s": 22, "Sn 5p": 18, "Sn 5s": 5, "Ge 4p": 1, "the rest": 9}}, "structure": {"cell": {"a": 17.235, "b": 7.024, "c": 13.089, "beta": 121.99}, "sites": [["Sn", "4a", 0, 0.0887, 0], ["Sn", "4a", 0.0021, 0.3666, 0.2712], ["Sn", "4a", 0.1756, 0.1656, 0.7965], ["Sn", "4a", 0.3183, 0.2919, 0.1978], ["Ge", "4a", 0.2515, 0.2339, 0.5793], ["Se", "4a", 0.0197, 0.2426, 0.8204], ["Se", "4a", 0.0912, 0.25, 0.5125], ["Se", "4a", 0.146, 0.2043, 0.2083], ["Se", "4a", 0.2843, 0.4983, 0.5037], ["Se", "4a", 0.3055, 0.0321, 0.0262], ["Se", "4a", 0.3461, 0.2341, 0.792]], "relaxed_in": "r²SCAN+rVV10", "starting_structure": "a calculated one from the Alexandria database"}, "ground_state": {"method": "r²SCAN+rVV10", "program": "our DFT code", "energy_above_hull_meV_per_atom": 110, "magnetic_order": "none"}, "notes_on_the_results": {"notes": ["Part of Sn 5p lies far down, among the s bands, which pull its lower mark down to −11.8 eV, and can pull its centre too, which comes out at −3.77 eV, so neither is given as a value.", "Part of Ge 4p lies far down, among the s bands, which pull its lower mark down to −13.7 eV, and can pull its centre too, which comes out at −6.39 eV, so neither is given as a value.", "The remaining notes are on the crystal's structure and ground state.", "The crystal's relaxation moved far from the starting structure.", "At its size, the gap in r²SCAN+rVV10 is typically 20 to 40% too narrow, by our tests, and can be under half the real one."]}, "run_times": {"this_property": ["Our DFT code, r²SCAN+rVV10 single point with density of states (22 atoms, 5×5×5 k-mesh, 9×9×9 k-mesh for the density of states): 5.8 min on 16 vCPUs (AMD EPYC)."]}}